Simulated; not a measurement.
{"material": "amorphous Ge₃₁Se₆₃Te₆", "nominal_atomic_percent": {"Ge": 31.0, "Se": 63.0, "Te": 6.0}, "how_its_cells_were_made": "A learned potential (a NEP) cooled 6 melts of about 100 atoms (starting temperature 1200 K) at 0.7 K/ps, under 0.3 GPa, and another, PET-MAD, annealed them. VASP, in r²SCAN+rVV10 without spin, then relaxed each glass's atoms and volume at 0 K. The melts were cooled under a load, which was chosen to bring six trial glasses near their measured densities. So fast a quench leaves more disorder than a real glass has, and the composition may really crystallise or unmix.", "cell": "Number 4 of 6. One cell's values scatter about the glass's.", "atoms_in_the_cell": {"Ge": 31, "Se": 63, "Te": 6}, "structure": {"method": "A learned potential's quench, last relaxed in r²SCAN+rVV10 by our DFT code.", "cubic_cell_side_angstrom": 14.692, "positions_angstrom": {"Ge": [[4.99, 14.39, 8.33], [13.05, 3.02, 4.38], [0.05, 4.13, 6.86], [1.49, 0.33, 14.01], [14.34, 12.61, 1.18], [1.38, 1.96, 5.13], [13.37, 8.62, 10.38], [3.32, 3.85, 0.38], [8.02, 6.98, 9.15], [9.04, 3.52, 0.41], [1.23, 6.54, 8.94], [7.64, 14.57, 9.9], [1.64, 6.8, 1.1], [11.77, 11.56, 9.84], [14.38, 9.68, 1.52], [7.52, 3.82, 4.01], [9.21, 6.03, 12.42], [9.05, 6.14, 6.03], [6.72, 8.63, 11.88], [4.18, 5.77, 3.47], [9.67, 13.74, 3.61], [7.7, 13.73, 0.97], [2.86, 11.6, 7.05], [1.35, 11.46, 4.32], [3.17, 7.83, 6.91], [10.96, 3.02, 12.88], [4.33, 13.81, 14.49], [10.12, 8.25, 8.55], [4.92, 7.52, 0.19], [10.63, 0.19, 10.48], [6.44, 10.75, 14.63]], "Se": [[0.22, 2.22, 3.09], [11.02, 2.5, 3.64], [3.54, 6.13, 8.58], [9.7, 10.48, 9.32], [7.67, 14.67, 4.54], [6.98, 6.21, 7.18], [11.86, 13.7, 8.83], [5.52, 0.9, 10.32], [3.11, 8.67, 1.16], [14.04, 7.46, 0.85], [4.63, 11.82, 1.05], [12.26, 1.4, 11.7], [14.59, 4.57, 9.16], [5.31, 5.46, 1.35], [13.45, 5.23, 5.24], [5.17, 3.93, 4.63], [12.5, 11.14, 1.56], [9.07, 8.42, 12.35], [1.1, 11.05, 0.17], [11.39, 3.07, 0.53], [8.56, 5.91, 3.72], [6.98, 13.11, 8.15], [1.84, 5.51, 3.11], [6.0, 10.83, 12.33], [3.01, 13.23, 8.76], [6.44, 14.67, 13.85], [4.78, 3.19, 13.14], [9.83, 14.65, 1.41], [4.73, 1.12, 6.38], [2.97, 0.46, 1.19], [0.95, 2.44, 13.08], [11.66, 14.27, 4.79], [9.14, 1.64, 9.37], [10.12, 8.22, 6.15], [0.44, 13.37, 3.31], [2.97, 0.2, 5.12], [9.57, 11.52, 6.02], [0.57, 11.76, 6.52], [5.06, 7.07, 12.59], [2.13, 5.67, 13.83], [6.28, 13.57, 2.92], [11.37, 5.16, 11.9], [8.63, 2.48, 12.99], [12.38, 9.15, 12.49], [0.77, 7.64, 6.88], [12.08, 7.04, 9.17], [9.01, 13.46, 11.52], [0.79, 7.69, 10.95], [3.72, 11.62, 4.82], [6.76, 8.71, 1.04], [0.64, 9.32, 3.67], [13.97, 1.84, 6.5], [2.33, 3.82, 6.27], [7.8, 5.18, 10.7], [6.44, 8.69, 9.56], [9.19, 11.4, 3.69], [8.57, 11.63, 0.33], [13.91, 14.51, 14.57], [7.44, 2.64, 1.94], [8.61, 5.82, 0.01], [13.66, 10.46, 8.95], [2.81, 13.57, 12.66], [3.67, 9.75, 8.23]], "Te": [[2.86, 3.0, 11.51], [12.25, 11.69, 12.39], [8.32, 2.48, 6.16], [12.05, 11.9, 5.8], [10.31, 4.17, 7.07], [4.53, 8.06, 4.7]]}}, "density": {"method": "The volume that VASP's r²SCAN+rVV10 gave after the learned potential's quench.", "known_error": "It was about 4% under the measured density in 32 chalcogenide glasses and films.", "g_per_cm3": 4.18}, "thermal_conductivity": {"method": "Calculated by the harmonic theory of Allen and Feldman, in r²SCAN+rVV10 without spin, by our plane-wave PAW DFT code. That relaxed the cell's atoms again at its volume, to 0.003 eV/Å, and found its force constants by perturbation theory, at 300 eV and Γ. They were interpolated to 4×4×4 wavevectors, with the long-ranged forces of the Born charges. A mode's diffusivity sums its couplings to the others by the heat flux, and we gave that sum's delta function a Gaussian's standard deviation of 0.4 meV, which is four spacings of the lower half of the modes. The modes have Bose–Einstein statistics, and the structure is frozen at every temperature. Anharmonicity, the long free paths of sound waves, any electrons' heat and a film's interfaces are left out.", "known_error": "It usually reads low, and it failed its check on changes. For about 35 chalcogenide glasses and films at room temperature, it gave a median of about 0.75 of the measured value, and 0.6 to 1.15 for eight in ten. Most bulk selenides read about 0.7, as did Ge₂Sb₂Te₅, the best-measured film, while one laboratory's films and two Te-rich glasses mostly read high. It followed the changes among bulk Ge–Ga–Se glasses, but among like tellurides it did worse than assuming none. Other temperatures are unchecked, and many such glasses soften or crystallise below 600 K.", "at_300_k_w_per_m_k": 0.132, "along_x_y_and_z_at_300_k_w_per_m_k": [0.109, 0.165, 0.123], "by_temperature_w_per_m_k": {"100 K": 0.116, "150 K": 0.125, "200 K": 0.129, "250 K": 0.131, "300 K": 0.132, "400 K": 0.134, "500 K": 0.134, "600 K": 0.135}}, "dielectric_response": {"method": "Perturbation theory in r²SCAN+rVV10 by our DFT code, on one shifted k-point, with the ions' part from the harmonic modes at Γ. One soft mode can dominate that part in a cell.", "known_error": "These weren't checked against measurements, and defect levels in a quenched cell's gap can inflate them. In 99 chalcogenide cells the electronic constant was a median 6% above that of a method in VASP, and the static one 9%.", "electronic_dielectric_constant": 6.35, "static_dielectric_constant": 8.42, "mean_born_charges_e": {"Ge": 2.27, "Se": -1.1, "Te": -0.19}}, "run_times": ["r²SCAN+rVV10 relaxation, perturbation theory with a field and Allen–Feldman sums in our DFT code (100 atoms): 1,245 s on 16 vCPUs (AMD EPYC)."]}